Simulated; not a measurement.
{"formula": "Ca3Pd3Ga8", "space_group": "Immm", "property": "Bader charges", "method": {"name": "r²SCAN, with Bader's analysis of the density", "program": "our DFT code", "known_error": "In our tests on over 100 crystals, our DFT code's and VASP's mean charges of an element differed by 0.01 e in the median, and by about 0.3 e at most, in perchlorates, where our DFT code's match a calculation with all the electrons."}, "notes": ["Sites are numbered by element in the order of the structure's list, and are given only where an element's atoms differ by 0.05 e or more.", "A Bader charge is not an oxidation state: in a salt it's usually smaller, and in an alloy it also counts how the atoms share the space.", "Our own script averages the atoms' charges, and gives any maximum of the density on a bond between two like atoms of a non-metal or metalloid to those atoms.", "Electrons between the atoms, as in an electride, count as an atom's unless the density has a maximum there."], "structure": {"cell": {"a": 4.245, "b": 9.799, "c": 12.519}, "sites": [["Ca", "2a", 0, 0, 0], ["Ca", "4i", 0, 0, 0.3225], ["Pd", "2d", 0.5, 0, 0.5], ["Pd", "4h", 0, 0.2299, 0.5], ["Ga", "8l", 0, 0.2815, 0.1232], ["Ga", "8l", 0, 0.364, 0.3248]], "relaxed_in": "r²SCAN", "starting_structure": "a calculated one from the Alexandria database"}, "values": {"mean_charges_e": {"Ca": 1.38, "Pd": -0.8, "Ga": -0.22}, "charges_of_unlike_sites_e": {"Pd1": -0.73, "Pd2": -0.83, "Ga1": -0.12, "Ga2": -0.32}, "mean_basin_volumes_Å3": {"Ca": 13.6, "Pd": 21.2, "Ga": 19.5}}, "ground_state": {"method": "r²SCAN", "program": "our DFT code", "energy_above_hull_meV_per_atom": 16, "magnetic_order": "none"}, "run_times": {"this_property": ["Our DFT code, r²SCAN single point with Bader charges (14 atoms, 375 k-points): 19 s on 16 vCPUs (AMD EPYC)."]}}